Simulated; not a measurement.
{"formula": "NaMgNpCl6", "space_group": "P-31c", "property": "refractive index and optical absorption", "method": {"name": "r²SCAN+rVV10 by independent particles, moved to HSE06's gap, without excitons, local fields, phonons or spin–orbit coupling", "program": "dft", "known_error": "We have no test on magnets, and in our tests on 54 other crystals with direct gaps over 1.2 eV, it missed the refractive index measured below the gap by 3% on average."}, "notes": ["In a magnet one shift for all transitions is crude, and those within an ion's own shell, which colour many such crystals, are missing. With Np, spin–orbit coupling could lower the edge by anything from almost nothing to about 1.2 eV, and no value from this spectrum is corrected for that. If p, d or f levels of Np form a band edge, spin–orbit coupling mixes them, which can brighten a weak or forbidden transition, though not one that parity forbids, and can shrink the spread between polarisations. r²SCAN+rVV10 misplaces the f levels of Np, so the transitions from or to them are unreliable.", "Spin–orbit coupling, which is left out, splits a partly filled f shell, and may change the gap and this spectrum markedly.", "The onsets share the error of HSE06's gap. We have no test on such magnets, and in our tests on four magnetic dioxides of actinides HSE06 missed the measured gap by 0.3 eV on average.", "Coordinates of k are in the reciprocal axes of the conventional cell.", "The remaining notes are on the crystal's structure and ground state.", "A partly filled 5f shell has several states in r²SCAN, and a calculation can end in one that is up to 0.1 eV per atom above the lowest, with another gap and another ranking of the magnetic orders.", "The ground state's moments on neptunium are the spins alone, without the orbital moments that spin–orbit coupling brings. The real moments on neptunium, and their order, may be quite different, or they may vanish.", "r²SCAN puts the filled 5f levels of neptunium too high and the empty ones too low, so the real gap may be much wider than r²SCAN's, as it was by 1.5 to 2 eV in our tests of three dioxides.", "With spin–orbit coupling a gap in r²SCAN+rVV10 is usually too narrow, so it needn't be nearer the real one than the gap without.", "r²SCAN+rVV10 can choose the wrong magnetic order, or give one to a crystal that really has none."], "caution": "The crystal's structure or ground state is in some doubt; see the notes after the results.", "structure": {"cell": {"a": 6.764, "c": 11.797}, "sites": [["Na", "2b", 0, 0, 0], ["Mg", "2c", "1/3", "2/3", 0.25], ["Np", "2d", "2/3", "1/3", 0.25], ["Cl", "12i", 0.0283, 0.3631, 0.1293]], "relaxed_in": "r²SCAN+rVV10", "starting_structure": "a calculated one from the Alexandria database"}, "values": {"refractive_index_at_long_wavelengths": 1.69, "electronic_permittivity": 2.86, "refractive_index_at_589_nm": 1.71, "refractive_index_at_589_nm_by_polarisation": {"across c": 1.73, "along c": 1.68}, "birefringence_at_long_wavelengths": 0.047, "birefringence_at_589_nm": 0.053, "abbe_number": 45, "onset_of_direct_absorption_at_1_per_μm_eV": 5.0, "onset_above_band_gap_eV": 1.07, "onset_of_direct_absorption_at_10_per_μm_eV": 5.1, "direct_absorption_at_589_nm_per_μm": 0, "efficiency_of_an_ideal_solar_cell_0.5_μm_thick_by_direct_absorption_percent": 0.0}, "ground_state": {"method": "r²SCAN+rVV10", "program": "dft", "energy_above_hull_meV_per_atom": 65, "magnetic_order": "ferromagnetic", "kind_of_order_is_decided_in_this_method": false}, "notes_on_the_results": {"notes": ["Every transition is moved up by 1.96 eV, which makes the least direct gap 3.97 eV, as in HSE06. The band gap in HSE06 is 3.93 eV, and without phonons nothing is absorbed between the two.", "The transition across r²SCAN+rVV10's least direct gap, at a point near k = (0.67, −0.33, 0.45), is forbidden or nearly so: its Kane energy 2|p|²/m is under 0.01 eV. No transition at that point up to 3.0 eV higher has a mean Kane energy of 1 eV.", "Direct absorption that is under 1 per μm, but can still matter in a thick piece, begins at the least direct gap of 3.97 eV.", "Some polarisation reaches 1 per μm at 4.99 eV, and at 5.10 eV all of them do, a spread of 0.11 eV. By axis, it is first reached at 4.99 eV across c and 5.10 eV along c.", "Up to 11 eV, the mean ε₂, smoothed by 0.1 eV, has peaks of 1.3 at 5.4 eV and 2.8 at 8.9 eV.", "The remaining notes are on the crystal's structure and ground state.", "The magnetic order is undecided, since the lowest states are too close to rank with confidence."]}, "run_times": {"this_property": ["HSE06 single point with band energies, 2 runs (18 atoms, 18 k-points, bands at 3 k-points, spin-polarised): 1.9 to 5.1 min each on 16 vCPUs.", "PBEsol+U single point, 2 runs (18 atoms, 12 k-points, spin-polarised): 28 s to 4.0 min each on 4 vCPUs (Intel Xeon).", "PBEsol+U search for the lowest filling of the orbitals (18 atoms, 12 k-points, spin-polarised, light settings): 2.2 min on 4 vCPUs (Intel Xeon).", "r²SCAN+rVV10 single point with independent-particle optics, 2 runs (18 atoms, 144 k-points, spin-polarised): 79 s (1 k-point for the optics, 56 empty bands) and 14 min (109 empty bands, k·p interpolation between the k-points) on 16 vCPUs (Intel Xeon).", "Together these used 6.3 vCPU-hours."]}}